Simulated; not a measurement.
{"formula": "CaAuSb", "space_group": "P6_3/mmc", "property": "Mössbauer parameters", "of": {"nucleus": "121Sb"}, "method": {"name": "r²SCAN", "program": "dft", "known_error": "In our tests its isomer shifts missed 16 measured ones by 0.5 mm/s on average, and its quadrupole couplings missed 83 measured ones of various elements, three of them Sb's, by 10% in the median."}, "notes": ["The parameters are for atoms at rest. The coupling is eQVzz, for a tabulated quadrupole moment Q of −543 mb (Stone, IAEA, INDC(NDS)-0833, 2021).", "The isomer shift is against InSb, from the density at the nucleus by a straight line that is fitted to measured shifts. In our tests that line put InSb itself at +0.47 mm/s, and not at zero. How well it ranks similar crystals hasn't been tested.", "Spin–orbit coupling is left out, which can move the gradients at and beside Au and Sb. In our tests it moved some heavy elements' by next to nothing, and Bi's in Bi₂Se₃ by over half.", "The remaining notes are on the crystal's structure and ground state.", "A real form can lie above another if it is made at high pressure or temperature. DFT can also misrank two forms, as r²SCAN puts rutile above anatase, and hcp Co above bcc."], "caution": "The crystal's structure or ground state is in some doubt; see the notes after the results.", "values": {"sites": {"Sb": {"isomer_shift_mm_per_s": 1.52, "quadrupole_coupling_mm_per_s": 9.28, "Vzz_1e21_V_per_m2": -21.2, "asymmetry": 0, "Vzz_axis": "along c"}}}, "structure": {"cell": {"a": 4.651, "c": 8.211}, "sites": [["Ca", "2a", 0, 0, 0], ["Au", "2c", "1/3", "2/3", 0.25], ["Sb", "2d", "1/3", "2/3", 0.75]], "relaxed_in": "r²SCAN", "starting_structure": "a measured one from the Crystallography Open Database"}, "ground_state": {"method": "r²SCAN", "program": "dft", "energy_above_hull_meV_per_atom": 6, "magnetic_order": "none"}, "notes_on_the_results": {"notes": ["By Löwdin's projections, Sb's valence shell holds 1.62 s and 4.12 p electrons, of which the p orbital along the axis of Vzz holds 1.53 electrons, and the two across it 1.29 each on average. These counts move charge from anions to cations, so they compare only between sites with like neighbours, and to about 0.03 electron. They can explain a change of tens of percent in a gradient, but no smaller one. In a few test crystals an s electron was worth about −19 mm/s of shift, and a p electron +1.", "The remaining notes are on the crystal's structure and ground state.", "Its volume ends 7% larger than in the measured structure from which it began, which is beyond the usual error.", "The crystal lies 6 meV per atom above another structure of this formula, one from OQMD in space group P6_3mc."]}, "run_times": {"this_property": ["r²SCAN single point with electric field gradients, 2 runs (6 atoms): 26 s (1,568 k-points) and 42 s (3,000 k-points) on 4 vCPUs (AMD EPYC).", "r²SCAN single point (6 atoms, 726 k-points): 11 s on 4 vCPUs (AMD EPYC).", "Together these used 5.3 vCPU-minutes."]}}